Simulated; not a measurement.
{"material": "amorphous SiO₂/largely crystalline HfO₂ with an oxide layer of 75% Nd and 25% Mo", "family": "dipole layers between amorphous silica and largely crystalline hafnia", "design": {"dopant": "Nd", "codopant": "Mo", "share": 25}, "added_cations_1e14_per_cm2": {"Mo": 1.81, "Nd": 5.44}, "method": "Learned potentials made this structure. NEP89 quenched the two films, and PET-MAD relaxed them, and then, with every mass set to 25 u, melted the middle of the stack at 5000 K, held it at 3200 K for 4.5 ps, cooled it to 1400 K in 9 ps and then to 100 K, and relaxed it. r²SCAN in our DFT code at 500 eV (PAW, Γ point, dipole correction) then relaxed it for up to 12 steps, towards 0.12 eV/Å. Atoms tagged 0 stayed where the potentials put them, and those tagged 2 moved as one body. The undoped stacks' and crystalline oxides' values were calculated beforehand in our DFT code, with the same PAW files. A threshold shift is the vacuum step of a blank, which is the same stack with a layer of HfO₂, less this stack's. The learned potential is poor for open 4f shells, so it melted La in place of Nd, and only the DFT relaxation tells the two apart. There Nd is trivalent, with its 4f electrons held in the core, so their levels are left out of the gap.", "check_against_measurements": "This method missed its check: for six elements, differences between mean shifts were 0.32 V off, where 0.25 was allowed and predicting no change gives 0.44. That supports a large change's direction, and not its size. The other quantities are unchecked. No measured shift was compared for Mo. No measured shift was compared for Nd.", "limits": "There is no silicon channel, gate metal or fixed charge, and the layer was put at the interface by hand. The potentials have no explicit long-range electrostatics. PET-MAD's energies favour large dipoles more than r²SCAN's do, so it probably exaggerates differences between layers. The slab's free faces can set its gap. The melt's height is fixed by an assumed volume for each oxide, which the added thickness mostly repeats.", "note": "This is one small glass. Its step scatters from glass to glass by 0.6 to 1.2 V, depending on the layer, so only the mean of many is a prediction. A state's shares are as our DFT code divides it among the atoms, and another division would give other shares.", "caution": "Some of these results are doubtful; see the notes after them.", "zero_of_the_shifts": "The blank only adds HfO₂ to HfO₂, which should shift nothing, yet its vacuum step lies 0.26 ± 0.05 V from that of the stack with no layer, for an unknown cause. So the zero of these shifts is unsure by about that much, and those from the blank were mostly more negative than the measured ones.", "threshold_shift_of_all_cells_V": {"mean": -0.444, "standard_error": 0.076, "cells": 126, "mean_from_the_stack_with_no_layer": -0.181}, "r2SCAN": {"vacuum_step_hafnia_less_silica_eV": -1.569, "slab_gap_eV": 3.432, "highest_filled_state_shares": {"Si": 0.01, "O": 0.95, "Hf": 0.02, "Nd": 0.02, "Mo": 0.0}, "lowest_empty_state_shares": {"Si": 0.0, "O": 0.42, "Hf": 0.01, "Nd": 0.03, "Mo": 0.54}, "threshold_shift_V": 0.717, "largest_force_left_eV_per_angstrom": 0.418, "dopants": {"Mo": {"effective_coordination_number": 3.97, "oxygen_bond_angstrom": 1.767, "share_of_its_oxygens_on_Si": 0.0, "share_of_its_oxygens_on_Hf": 0.12}, "Nd": {"effective_coordination_number": 6.19, "oxygen_bond_angstrom": 2.385, "share_of_its_oxygens_on_Si": 0.18, "share_of_its_oxygens_on_Hf": 0.61}}, "Si_O_Si_bridges": 46, "oxygens_on_one_Si": 4, "O_O_bonds": 0}, "structure_from_the_learned_potentials": {"cell_angstrom": [10.5, 10.5, 30.0], "elements": "Si O Si O O O O O O Si O O O O Si Si O Si O Si O O O O Si O Si Si O O Si O O Si Si Si O O O Si O Si O O O Si Si Si Si O O O O O O O O O O O Si Si O O Si O O Si O O O O O O O Hf Hf O O Hf O O O Hf O O Hf O Hf O O Hf O Hf O O Hf Hf O O Hf O O Hf O O O O Hf Hf Hf O O O O O Hf O Hf O O O O O O O O Hf Hf O O O Hf Hf Hf O O O O O O Hf Hf O O Nd O O O O O O Nd Nd O Mo O O O Mo O O O Nd O Nd Nd", "tags": "00010100001101010001111001111001111101100101001000011001000111011110001111212111112121212121211111221211212122221112212222211211122122121222122211111111111111111111111", "positions_angstrom": [[9.522, 5.212, 6.524], [1.116, 10.161, 7.734], [8.882, 2.516, 6.517], [1.891, 9.815, 11.778], [2.77, 6.05, 5.691], [1.959, 5.659, 17.022], [8.828, 3.955, 5.74], [6.67, 3.954, 9.09], [2.35, 8.626, 5.809], [1.227, 9.735, 6.145], [0.324, 7.769, 12.526], [9.437, 5.416, 12.608], [7.623, 1.512, 6.25], [4.488, 8.37, 10.093], [9.323, 7.994, 6.464], [3.385, 4.429, 9.262], [2.025, 3.406, 5.429], [4.542, 7.228, 8.974], [2.175, 1.933, 7.48], [2.946, 0.374, 11.155], [8.398, 1.032, 10.806], [0.778, 1.798, 9.672], [2.51, 1.87, 11.633], [5.944, 7.46, 8.156], [6.15, 8.318, 6.776], [4.47, 10.479, 11.625], [9.414, 6.977, 12.14], [10.126, 7.968, 9.556], [2.888, 0.33, 9.535], [8.635, 5.38, 7.892], [1.447, 2.0, 6.022], [6.799, 9.513, 10.537], [6.155, 2.219, 11.055], [5.359, 9.14, 11.199], [9.346, 4.003, 11.835], [1.41, 2.79, 10.827], [1.71, 0.561, 5.302], [4.267, 3.114, 9.544], [5.328, 8.244, 12.564], [3.375, 7.465, 6.26], [9.518, 6.581, 5.681], [7.445, 1.742, 11.936], [7.717, 8.217, 6.356], [4.244, 5.769, 9.632], [3.365, 7.484, 7.885], [2.111, 4.739, 6.405], [1.59, 8.224, 11.612], [8.258, 4.146, 8.867], [6.875, 0.624, 7.416], [3.033, 4.495, 7.701], [9.944, 7.774, 7.97], [5.588, 3.776, 14.77], [0.274, 3.245, 11.856], [5.924, 9.937, 6.868], [8.842, 2.826, 8.115], [9.513, 9.385, 10.058], [4.935, 7.755, 5.804], [0.576, 4.932, 6.904], [10.242, 9.147, 5.775], [1.185, 7.924, 10.053], [8.153, 10.217, 9.896], [5.797, 2.67, 9.539], [5.98, 1.523, 8.408], [9.33, 6.909, 10.497], [3.957, 7.66, 13.349], [8.959, 4.242, 10.293], [8.334, 7.871, 12.878], [1.67, 0.915, 8.632], [10.326, 1.927, 6.145], [8.086, 10.448, 8.261], [2.072, 4.142, 10.185], [2.878, 7.429, 12.141], [3.032, 1.256, 14.694], [10.152, 9.267, 19.017], [1.433, 4.73, 24.694], [3.118, 8.025, 20.604], [8.439, 6.175, 23.164], [6.208, 1.536, 16.234], [8.34, 6.992, 16.84], [10.218, 7.905, 20.63], [8.199, 3.593, 20.282], [3.11, 9.242, 18.83], [6.682, 2.339, 22.688], [9.976, 2.539, 20.51], [1.427, 2.286, 24.631], [3.242, 6.721, 19.034], [3.182, 3.582, 24.27], [1.402, 6.424, 20.942], [6.683, 3.589, 24.274], [1.46, 1.716, 20.779], [4.936, 9.98, 24.69], [3.409, 2.488, 20.51], [10.18, 7.582, 22.673], [4.788, 5.378, 19.184], [8.509, 6.49, 20.994], [1.411, 9.035, 20.876], [6.614, 8.139, 16.878], [4.929, 10.261, 18.972], [6.686, 10.309, 22.877], [8.439, 9.987, 24.688], [8.345, 10.363, 19.163], [3.186, 5.053, 22.878], [3.581, 1.352, 18.892], [6.734, 7.684, 20.574], [10.183, 10.308, 22.867], [4.936, 1.18, 21.079], [3.181, 2.332, 22.682], [8.237, 3.037, 12.516], [4.937, 0.923, 23.168], [10.186, 8.836, 24.256], [1.434, 0.92, 23.156], [10.175, 2.336, 22.677], [6.646, 1.07, 19.025], [0.143, 4.065, 19.367], [6.606, 6.238, 19.121], [8.435, 2.294, 24.64], [4.937, 6.171, 23.167], [5.254, 3.69, 20.282], [3.188, 8.834, 24.26], [6.697, 7.587, 22.682], [3.19, 7.58, 22.678], [3.188, 10.305, 22.87], [4.93, 4.732, 24.698], [2.958, 4.169, 19.506], [10.373, 6.801, 18.79], [1.436, 7.539, 24.626], [4.954, 8.971, 20.609], [1.525, 5.47, 19.008], [9.875, 8.229, 17.315], [8.446, 7.543, 24.639], [6.686, 5.06, 22.885], [5.011, 3.993, 17.458], [8.434, 0.927, 23.162], [1.436, 6.166, 23.16], [6.684, 2.327, 20.615], [4.929, 2.289, 24.644], [8.41, 1.128, 21.065], [4.942, 7.54, 24.637], [8.436, 4.737, 24.695], [10.185, 5.054, 22.874], [4.904, 6.404, 21.024], [6.692, 8.837, 24.266], [10.182, 3.583, 24.266], [1.437, 9.98, 24.681], [8.52, 9.695, 17.102], [8.711, 9.659, 14.124], [7.853, 3.85, 16.681], [5.146, 6.796, 16.973], [0.957, 8.869, 16.426], [7.114, 0.719, 13.142], [6.771, 8.986, 15.074], [0.075, 0.81, 14.148], [1.406, 0.342, 18.641], [3.143, 7.978, 16.707], [3.97, 6.308, 14.209], [1.346, 1.76, 14.944], [3.59, 8.829, 14.408], [1.125, 1.708, 16.682], [9.757, 1.366, 18.943], [6.24, 3.276, 16.31], [6.715, 8.917, 18.816], [4.975, 9.646, 17.005], [8.376, 8.994, 20.707], [3.289, 4.634, 15.462], [1.387, 3.483, 14.54], [5.148, 0.059, 14.582], [8.58, 5.174, 18.611]]}, "structure_after_r2SCAN": {"cell_angstrom": [10.5, 10.5, 30.0], "elements": "Si O Si O O O O O O Si O O O O Si Si O Si O Si O O O O Si O Si Si O O Si O O Si Si Si O O O Si O Si O O O Si Si Si Si O O O O O O O O O O O Si Si O O Si O O Si O O O O O O O Hf Hf O O Hf O O O Hf O O Hf O Hf O O Hf O Hf O O Hf Hf O O Hf O O Hf O O O O Hf Hf Hf O O O O O Hf O Hf O O O O O O O O Hf Hf O O O Hf Hf Hf O O O O O O Hf Hf O O Nd O O O O O O Nd Nd O Mo O O O Mo O O O Nd O Nd Nd", "tags": "00010100001101010001111001111001111101100101001000011001000111011110001111212111112121212121211111221211212122221112212222211211122122121222122211111111111111111111111", "positions_angstrom": [[9.522, 5.212, 6.524], [1.116, 10.161, 7.734], [8.882, 2.516, 6.517], [1.976, 9.704, 11.78], [2.77, 6.05, 5.691], [2.11, 5.665, 16.687], [8.828, 3.955, 5.74], [6.67, 3.954, 9.09], [2.35, 8.626, 5.809], [1.227, 9.735, 6.145], [0.622, 7.456, 12.466], [9.37, 5.441, 12.625], [7.623, 1.512, 6.25], [4.526, 8.459, 9.995], [9.323, 7.994, 6.464], [3.386, 4.428, 9.266], [2.025, 3.406, 5.429], [4.542, 7.228, 8.974], [2.175, 1.933, 7.48], [2.95, 0.34, 11.163], [8.448, 1.087, 10.774], [0.772, 1.801, 9.664], [2.461, 1.822, 11.652], [5.944, 7.46, 8.156], [6.15, 8.318, 6.776], [4.505, 10.486, 11.605], [9.579, 6.997, 12.168], [10.178, 7.996, 9.549], [2.884, 0.332, 9.542], [8.635, 5.38, 7.892], [1.447, 2.0, 6.022], [6.868, 9.57, 10.482], [6.163, 2.209, 11.042], [5.427, 9.196, 11.088], [9.333, 4.035, 11.837], [1.396, 2.784, 10.833], [1.71, 0.561, 5.302], [4.271, 3.116, 9.538], [5.5, 8.258, 12.411], [3.375, 7.465, 6.26], [9.518, 6.581, 5.681], [7.464, 1.753, 11.906], [7.717, 8.217, 6.356], [4.244, 5.776, 9.635], [3.365, 7.484, 7.885], [2.111, 4.739, 6.405], [1.745, 8.104, 11.521], [8.258, 4.146, 8.867], [6.875, 0.624, 7.416], [3.033, 4.495, 7.701], [9.944, 7.774, 7.97], [5.88, 3.662, 14.65], [0.275, 3.29, 11.859], [5.924, 9.937, 6.868], [8.842, 2.826, 8.115], [9.603, 9.44, 10.022], [4.935, 7.755, 5.804], [0.576, 4.932, 6.904], [10.242, 9.147, 5.775], [1.254, 7.933, 9.968], [8.235, 10.257, 9.88], [5.799, 2.673, 9.534], [5.98, 1.523, 8.408], [9.398, 6.964, 10.526], [4.212, 7.383, 13.061], [8.965, 4.264, 10.287], [8.703, 8.074, 12.916], [1.67, 0.915, 8.632], [10.326, 1.927, 6.145], [8.086, 10.448, 8.261], [2.08, 4.124, 10.19], [3.101, 7.334, 11.871], [3.07, 0.68, 14.384], [10.265, 9.273, 18.616], [1.526, 4.823, 24.325], [3.191, 8.075, 20.243], [8.531, 6.268, 22.795], [6.14, 1.282, 15.95], [8.36, 6.94, 16.607], [10.304, 7.958, 20.248], [8.278, 3.651, 19.97], [3.137, 9.266, 18.472], [6.774, 2.432, 22.319], [10.041, 2.612, 20.153], [1.519, 2.379, 24.262], [3.301, 6.775, 18.693], [3.274, 3.675, 23.901], [1.49, 6.513, 20.582], [6.776, 3.682, 23.906], [1.556, 1.783, 20.46], [5.029, 10.073, 24.322], [3.54, 2.546, 20.153], [10.272, 7.675, 22.304], [4.838, 5.409, 18.784], [8.582, 6.544, 20.587], [1.486, 9.128, 20.518], [6.511, 7.84, 16.608], [5.007, 10.251, 18.52], [6.779, 10.402, 22.508], [8.531, 10.08, 24.319], [8.458, 10.416, 18.726], [3.279, 5.146, 22.51], [3.682, 1.355, 18.576], [6.818, 7.751, 20.175], [10.275, 10.401, 22.498], [5.049, 1.252, 20.746], [3.273, 2.425, 22.314], [8.24, 3.043, 12.51], [5.029, 1.016, 22.799], [10.278, 8.928, 23.888], [1.526, 1.013, 22.787], [10.267, 2.429, 22.308], [6.72, 1.092, 18.643], [0.205, 4.114, 19.0], [6.635, 6.343, 18.664], [8.527, 2.387, 24.271], [5.029, 6.264, 22.798], [5.361, 3.731, 19.892], [3.28, 8.927, 23.892], [6.789, 7.68, 22.313], [3.282, 7.673, 22.309], [3.28, 10.398, 22.501], [5.023, 4.825, 24.33], [3.035, 4.235, 19.21], [10.463, 6.813, 18.425], [1.528, 7.632, 24.257], [5.054, 9.029, 20.176], [1.604, 5.495, 18.62], [9.899, 8.204, 16.932], [8.538, 7.636, 24.27], [6.778, 5.152, 22.516], [5.01, 3.8, 17.193], [8.526, 1.02, 22.793], [1.528, 6.259, 22.791], [6.776, 2.352, 20.246], [5.021, 2.382, 24.275], [8.492, 1.182, 20.695], [5.034, 7.632, 24.268], [8.528, 4.83, 24.326], [10.277, 5.146, 22.505], [5.002, 6.466, 20.641], [6.784, 8.93, 23.898], [10.274, 3.676, 23.897], [1.529, 10.073, 24.312], [8.767, 9.845, 16.666], [8.794, 9.861, 14.193], [7.882, 3.569, 16.805], [4.99, 6.482, 16.602], [0.882, 8.579, 15.824], [7.146, 0.696, 13.091], [6.858, 8.779, 14.935], [0.12, 0.956, 13.996], [1.495, 0.366, 18.57], [3.018, 7.959, 16.473], [4.475, 5.908, 13.555], [1.596, 1.59, 14.762], [3.768, 8.342, 14.288], [1.394, 1.441, 16.493], [9.869, 1.406, 18.613], [6.317, 3.013, 16.191], [6.845, 8.936, 18.369], [4.957, 9.4, 16.676], [8.463, 9.058, 20.298], [3.704, 4.722, 15.232], [1.976, 3.298, 14.456], [5.22, -0.275, 14.312], [8.667, 5.236, 18.355]]}, "notes_on_the_results": {"known_limit": "Where our DFT code holds a lanthanide's 4f shell in the core, it uses pslibrary's PAW files with an added f projector. That projector was set by agreement with VASP, so a repeat in VASP isn't wholly independent. "}, "run_times": ["melt and quench of 2 cells with the learned potential PET-MAD, 64 runs (167 atoms): 3,159 to 6,174 s each on 4 vCPUs (AMD EPYC).", "r²SCAN relaxation in our DFT code, 128 runs (167 atoms): 173 to 892 s each on 16 vCPUs (AMD EPYC, Intel Xeon).", "HSE06 single point in our DFT code, 4 runs (167 atoms): 528 to 905 s each on 16 vCPUs (AMD EPYC)."]}